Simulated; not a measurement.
{"material": "amorphous La₀.₉Y₀.₁O₁.₀₉N₀.₂₇ on 4H-SiC", "family": "amorphous insulators on GaN and silicon carbide", "design": {"channel": "4H-SiC", "host": "La", "guest": "Y", "share": 0.1, "nitrogen": 0.2}, "what": "one periodic stack of amorphous La₀.₉Y₀.₁O₁.₀₉N₀.₂₇ and 4H-SiC(0001), with two interfaces", "formula": "La35Y4C120H24N13O51Si120", "method": "Quenched from the melt with the learned potential PET-MAD, and partly relaxed in r²SCAN with the channel's inner planes held. The barriers use this stack's line-up, HSE06 edges for the channel, and dielectric-dependent PBE0 edges for the vibrating glass. The channel is two mirrored halves, whose backs are capped with hydrogen and face each other across a gap.", "check_against_measurements": {"summary": "Barriers for holes were compared with 18 photoemission values from three groups, mostly of simple oxides on GaN. A change of insulator within one group's values was 0.63 eV off, against 1.03 eV for predicting no change, but among the metal oxides alone it was hardly better than predicting no change. Barriers for electrons failed the same check (1.6 eV off, no better than no change), and oxynitrides, the interface's own dipole and the other properties are unchecked.", "properties": {"barrier for holes": {"bar": "missed, with an error in a change of 0.63 eV, where 0.5 was allowed and predicting no change gives 1.03", "least_change_taken_as_resolved": "0.65 eV"}}, "failed": {"barrier for electrons": "an error in a change of 1.63 eV, against a bar of 0.50 and 1.60 for predicting no change"}}, "known_limit": "Against 12 measured cases on GaN and SiC, ten of this method's conduction edges were within about 0.8 eV, as often high as low. MgO's was about 3 eV too low, and that of an oxide of Al and Ti 1.5 eV too high. So a change in the barrier for electrons between insulators was no better than predicting none.", "caveats": ["By our own rule, a cell is partly crystallised if its cations' strongest Bragg peak is over half a perfect crystal's. Glassy ones have 0.15 to 0.4 of it, and some lie between.", "The hybrid's gaps of these glasses can miss those of real films by about 2 eV either way. Silica's is 9.9 eV against a measured 8.9 (Afanas'ev and Stesmans, 2000), and MgO's barriers on GaN are 2.3 eV for holes and 0.1 for electrons, against a measured 1.2 and 2.8 (Supardan and colleagues, 2019)."], "quench_ps": 13.8, "partly_crystallised": false, "strongest_bragg_peak_of_the_cations": 0.5, "barriers_ev": {"electrons": -0.198, "holes": 0.404}, "r2scan_gap_at_one_k_point_ev": 1.353, "largest_force_left_ev_angstrom": 0.985, "structure_from_learned_potential": {"lattice_angstrom": [[9.228, 5.328, 0.0], [-9.228, 5.328, 0.0], [0.0, 0.0, 49.029]], "sites_fractional": [["Si", 0.0028, 0.501, 0.5612], ["Si", 0.1666, 0.8364, 0.5608], ["Si", 0.0004, 0.0096, 0.5594], ["Si", 0.1732, 0.341, 0.5589], ["Si", 0.3408, 0.677, 0.5614], ["Si", 0.33, 0.1698, 0.559], ["Si", 0.5018, 0.5015, 0.554], ["Si", 0.669, 0.8325, 0.559], ["Si", 0.4979, 0.0057, 0.5599], ["Si", 0.6611, 0.3307, 0.5592], ["Si", 0.8312, 0.6629, 0.5603], ["Si", 0.8293, 0.1656, 0.5604], ["C", 0.1679, 0.6693, 0.5476], ["C", 0.3304, 0.002, 0.5466], ["C", 0.1668, 0.1717, 0.5457], ["C", 0.3362, 0.5074, 0.5456], ["C", 0.5041, 0.8397, 0.5466], ["C", 0.4978, 0.3324, 0.5451], ["C", 0.6704, 0.668, 0.5453], ["C", 0.8323, 0.0018, 0.5462], ["C", 0.6659, 0.1682, 0.5462], ["C", 0.8336, 0.4985, 0.5473], ["C", 0.9982, 0.8359, 0.548], ["C", 0.0004, 0.3339, 0.5475], ["Si", 0.167, 0.6672, 0.5086], ["Si", 0.3325, 0.9998, 0.508], ["Si", 0.1664, 0.1673, 0.5075], ["Si", 0.3336, 0.5015, 0.5073], ["Si", 0.5005, 0.8347, 0.5082], ["Si", 0.4995, 0.3328, 0.5069], ["Si", 0.6676, 0.667, 0.507], ["Si", 0.8329, 0.0005, 0.5078], ["Si", 0.6667, 0.1666, 0.5079], ["Si", 0.8339, 0.4997, 0.5083], ["Si", 0.9997, 0.8337, 0.5085], ["Si", 0.9997, 0.3334, 0.5084], ["C", 0.1667, 0.5, 0.4949], ["C", 0.3333, 0.8333, 0.4949], ["C", 0.1667, 1.0, 0.4949], ["C", 0.3333, 0.3333, 0.4949], ["C", 0.5, 0.6667, 0.4949], ["C", 0.5, 0.1667, 0.4949], ["C", 0.6667, 0.5, 0.4949], ["C", 0.8333, 0.8333, 0.4949], ["C", 0.6667, 1.0, 0.4949], ["C", 0.8333, 0.3333, 0.4949], ["C", 0.0, 0.6667, 0.4949], ["C", 0.0, 0.1667, 0.4949], ["Si", 0.1667, 0.5, 0.4562], ["Si", 0.3333, 0.8333, 0.4562], ["Si", 0.1667, 1.0, 0.4562], ["Si", 0.3333, 0.3333, 0.4562], ["Si", 0.5, 0.6667, 0.4562], ["Si", 0.5, 0.1667, 0.4562], ["Si", 0.6667, 0.5, 0.4562], ["Si", 0.8333, 0.8333, 0.4562], ["Si", 0.6667, 1.0, 0.4562], ["Si", 0.8333, 0.3333, 0.4562], ["Si", 0.0, 0.6667, 0.4562], ["Si", 0.0, 0.1667, 0.4562], ["C", 0.1667, 0.6667, 0.4434], ["C", 0.3333, 0.0, 0.4434], ["C", 0.1667, 0.1667, 0.4434], ["C", 0.3333, 0.5, 0.4434], ["C", 0.5, 0.8333, 0.4434], ["C", 0.5, 0.3333, 0.4434], ["C", 0.6667, 0.6667, 0.4434], ["C", 0.8333, 0.0, 0.4434], ["C", 0.6667, 0.1667, 0.4434], ["C", 0.8333, 0.5, 0.4434], ["C", 0.0, 0.8333, 0.4434], ["C", 0.0, 0.3333, 0.4434], ["Si", 0.1667, 0.6667, 0.4049], ["Si", 0.3333, 0.0, 0.4049], ["Si", 0.1667, 0.1667, 0.4049], ["Si", 0.3333, 0.5, 0.4049], ["Si", 0.5, 0.8333, 0.4049], ["Si", 0.5, 0.3333, 0.4049], ["Si", 0.6667, 0.6667, 0.4049], ["Si", 0.8333, 0.0, 0.4049], ["Si", 0.6667, 0.1667, 0.4049], ["Si", 0.8333, 0.5, 0.4049], ["Si", 0.0, 0.8333, 0.4049], ["Si", 0.0, 0.3333, 0.4049], ["C", 1.0, 0.5, 0.3921], ["C", 0.1667, 0.8333, 0.3921], ["C", 0.0, 0.0, 0.3921], ["C", 0.1667, 0.3333, 0.3921], ["C", 0.3333, 0.6667, 0.3921], ["C", 0.3333, 0.1667, 0.3921], ["C", 0.5, 0.5, 0.3921], ["C", 0.6667, 0.8333, 0.3921], ["C", 0.5, 1.0, 0.3921], ["C", 0.6667, 0.3333, 0.3921], ["C", 0.8333, 0.6667, 0.3921], ["C", 0.8333, 0.1667, 0.3921], ["Si", 1.0, 0.5, 0.3535], ["Si", 0.1667, 0.8333, 0.3535], ["Si", 0.0, 0.0, 0.3535], ["Si", 0.1667, 0.3333, 0.3535], ["Si", 0.3333, 0.6667, 0.3535], ["Si", 0.3333, 0.1667, 0.3535], ["Si", 0.5, 0.5, 0.3535], ["Si", 0.6667, 0.8333, 0.3535], ["Si", 0.5, 1.0, 0.3535], ["Si", 0.6667, 0.3333, 0.3535], ["Si", 0.8333, 0.6667, 0.3535], ["Si", 0.8333, 0.1667, 0.3535], ["C", 0.1667, 0.6667, 0.3407], ["C", 0.3333, 0.0, 0.3407], ["C", 0.1667, 0.1667, 0.3407], ["C", 0.3333, 0.5, 0.3407], ["C", 0.5, 0.8333, 0.3407], ["C", 0.5, 0.3333, 0.3407], ["C", 0.6667, 0.6667, 0.3407], ["C", 0.8333, 0.0, 0.3407], ["C", 0.6667, 0.1667, 0.3407], ["C", 0.8333, 0.5, 0.3407], ["C", 0.0, 0.8333, 0.3407], ["C", 0.0, 0.3333, 0.3407], ["H", 0.1667, 0.6667, 0.3188], ["H", 0.3333, 0.0, 0.3188], ["H", 0.1667, 0.1667, 0.3188], ["H", 0.3333, 0.5, 0.3188], ["H", 0.5, 0.8333, 0.3188], ["H", 0.5, 0.3333, 0.3188], ["H", 0.6667, 0.6667, 0.3188], ["H", 0.8333, 0.0, 0.3188], ["H", 0.6667, 0.1667, 0.3188], ["H", 0.8333, 0.5, 0.3188], ["H", 0.0, 0.8333, 0.3188], ["H", 0.0, 0.3333, 0.3188], ["Si", 0.9989, 0.5044, 0.9994], ["Si", 0.173, 0.8366, 0.0003], ["Si", 0.0091, 0.0018, 0.9995], ["Si", 0.1672, 0.3328, 0.0016], ["Si", 0.3331, 0.6659, 0.0003], ["Si", 0.337, 0.1684, 0.0047], ["Si", 0.4927, 0.4956, 0.9968], ["Si", 0.6658, 0.8344, 0.9988], ["Si", 0.5056, 0.0048, 0.9983], ["Si", 0.6692, 0.3388, 0.9995], ["Si", 0.8357, 0.6718, 0.9991], ["Si", 0.8364, 0.1687, 0.9983], ["C", 0.1672, 0.6674, 0.013], ["C", 0.3393, 0.0019, 0.0133], ["C", 0.1687, 0.1675, 0.0143], ["C", 0.3332, 0.5002, 0.0132], ["C", 0.5005, 0.836, 0.0123], ["C", 0.5034, 0.337, 0.0132], ["C", 0.6644, 0.6659, 0.0112], ["C", 0.8376, 0.0015, 0.0114], ["C", 0.6703, 0.1706, 0.0118], ["C", 0.8338, 0.5041, 0.0127], ["C", 0.0038, 0.8347, 0.0128], ["C", 0.9996, 0.3357, 0.0123], ["Si", 0.1664, 0.6664, 0.0513], ["Si", 0.3348, 0.0002, 0.0518], ["Si", 0.1669, 0.1665, 0.0523], ["Si", 0.334, 0.5004, 0.0513], ["Si", 0.5002, 0.834, 0.0509], ["Si", 0.5008, 0.3344, 0.0516], ["Si", 0.6658, 0.6662, 0.0503], ["Si", 0.834, 0.0002, 0.0506], ["Si", 0.6674, 0.1672, 0.0507], ["Si", 0.8334, 0.5008, 0.0511], ["Si", 0.0001, 0.8332, 0.0512], ["Si", 0.9994, 0.3338, 0.051], ["C", 0.1667, 0.5, 0.0641], ["C", 0.3333, 0.8333, 0.0641], ["C", 0.1667, 1.0, 0.0641], ["C", 0.3333, 0.3333, 0.0641], ["C", 0.5, 0.6667, 0.0641], ["C", 0.5, 0.1667, 0.0641], ["C", 0.6667, 0.5, 0.0641], ["C", 0.8333, 0.8333, 0.0641], ["C", 0.6667, 1.0, 0.0641], ["C", 0.8333, 0.3333, 0.0641], ["C", 0.0, 0.6667, 0.0641], ["C", 0.0, 0.1667, 0.0641], ["Si", 0.1667, 0.5, 0.1027], ["Si", 0.3333, 0.8333, 0.1027], ["Si", 0.1667, 1.0, 0.1027], ["Si", 0.3333, 0.3333, 0.1027], ["Si", 0.5, 0.6667, 0.1027], ["Si", 0.5, 0.1667, 0.1027], ["Si", 0.6667, 0.5, 0.1027], ["Si", 0.8333, 0.8333, 0.1027], ["Si", 0.6667, 1.0, 0.1027], ["Si", 0.8333, 0.3333, 0.1027], ["Si", 0.0, 0.6667, 0.1027], ["Si", 0.0, 0.1667, 0.1027], ["C", 0.1667, 0.6667, 0.1156], ["C", 0.3333, 0.0, 0.1156], ["C", 0.1667, 0.1667, 0.1156], ["C", 0.3333, 0.5, 0.1156], ["C", 0.5, 0.8333, 0.1156], ["C", 0.5, 0.3333, 0.1156], ["C", 0.6667, 0.6667, 0.1156], ["C", 0.8333, 0.0, 0.1156], ["C", 0.6667, 0.1667, 0.1156], ["C", 0.8333, 0.5, 0.1156], ["C", 0.0, 0.8333, 0.1156], ["C", 0.0, 0.3333, 0.1156], ["Si", 0.1667, 0.6667, 0.1541], ["Si", 0.3333, 0.0, 0.1541], ["Si", 0.1667, 0.1667, 0.1541], ["Si", 0.3333, 0.5, 0.1541], ["Si", 0.5, 0.8333, 0.1541], ["Si", 0.5, 0.3333, 0.1541], ["Si", 0.6667, 0.6667, 0.1541], ["Si", 0.8333, 0.0, 0.1541], ["Si", 0.6667, 0.1667, 0.1541], ["Si", 0.8333, 0.5, 0.1541], ["Si", 0.0, 0.8333, 0.1541], ["Si", 0.0, 0.3333, 0.1541], ["C", 1.0, 0.5, 0.1668], ["C", 0.1667, 0.8333, 0.1668], ["C", 0.0, 0.0, 0.1668], ["C", 0.1667, 0.3333, 0.1668], ["C", 0.3333, 0.6667, 0.1668], ["C", 0.3333, 0.1667, 0.1668], ["C", 0.5, 0.5, 0.1668], ["C", 0.6667, 0.8333, 0.1668], ["C", 0.5, 1.0, 0.1668], ["C", 0.6667, 0.3333, 0.1668], ["C", 0.8333, 0.6667, 0.1668], ["C", 0.8333, 0.1667, 0.1668], ["Si", 1.0, 0.5, 0.2054], ["Si", 0.1667, 0.8333, 0.2054], ["Si", 0.0, 0.0, 0.2054], ["Si", 0.1667, 0.3333, 0.2054], ["Si", 0.3333, 0.6667, 0.2054], ["Si", 0.3333, 0.1667, 0.2054], ["Si", 0.5, 0.5, 0.2054], ["Si", 0.6667, 0.8333, 0.2054], ["Si", 0.5, 1.0, 0.2054], ["Si", 0.6667, 0.3333, 0.2054], ["Si", 0.8333, 0.6667, 0.2054], ["Si", 0.8333, 0.1667, 0.2054], ["C", 0.1667, 0.6667, 0.2183], ["C", 0.3333, 0.0, 0.2183], ["C", 0.1667, 0.1667, 0.2183], ["C", 0.3333, 0.5, 0.2183], ["C", 0.5, 0.8333, 0.2183], ["C", 0.5, 0.3333, 0.2183], ["C", 0.6667, 0.6667, 0.2183], ["C", 0.8333, 0.0, 0.2183], ["C", 0.6667, 0.1667, 0.2183], ["C", 0.8333, 0.5, 0.2183], ["C", 0.0, 0.8333, 0.2183], ["C", 0.0, 0.3333, 0.2183], ["H", 0.1667, 0.6667, 0.2401], ["H", 0.3333, 0.0, 0.2401], ["H", 0.1667, 0.1667, 0.2401], ["H", 0.3333, 0.5, 0.2401], ["H", 0.5, 0.8333, 0.2401], ["H", 0.5, 0.3333, 0.2401], ["H", 0.6667, 0.6667, 0.2401], ["H", 0.8333, 0.0, 0.2401], ["H", 0.6667, 0.1667, 0.2401], ["H", 0.8333, 0.5, 0.2401], ["H", 0.0, 0.8333, 0.2401], ["H", 0.0, 0.3333, 0.2401], ["La", 0.012, 0.4621, 0.683], ["O", 0.8215, 0.6497, 0.5938], ["O", 0.8981, 0.0092, 0.8497], ["La", 0.838, 0.2939, 0.746], ["O", 0.8492, 0.1434, 0.9028], ["La", 0.3415, 0.3908, 0.6794], ["O", 0.1618, 0.3148, 0.9688], ["O", 0.9953, 0.5116, 0.9661], ["O", 0.8429, 0.6807, 0.9656], ["O", 0.3266, 0.1822, 0.5918], ["O", 0.2478, 0.6923, 0.9123], ["O", 0.3726, 0.8901, 0.6475], ["La", 0.8999, 0.7927, 0.8696], ["O", 0.4108, 0.8385, 0.8575], ["La", 0.3886, 0.0441, 0.7413], ["O", 0.8576, 0.0883, 0.7605], ["O", 0.3902, 0.0252, 0.7879], ["Y", 0.1218, 0.2079, 0.7506], ["O", 0.6476, 0.8243, 0.9104], ["O", 0.5284, 0.0136, 0.9072], ["O", 0.7831, 0.6908, 0.7584], ["La", 0.5997, 0.9301, 0.6205], ["O", 0.6359, 0.3201, 0.5918], ["O", 0.3287, 0.6586, 0.9671], ["O", 0.5574, 0.4405, 0.8132], ["O", 0.8354, 0.1674, 0.9646], ["La", 0.0086, 0.7356, 0.7369], ["La", 0.0881, 0.2085, 0.8734], ["La", 0.3068, 0.4202, 0.8085], ["N", 0.3614, 0.6887, 0.5956], ["La", 0.0315, 0.0644, 0.689], ["Y", 0.4731, 0.823, 0.9368], ["La", 0.2595, 0.5914, 0.8668], ["N", 0.3259, 0.4202, 0.8573], ["O", 0.1983, 0.3616, 0.5918], ["La", 0.9085, 0.1651, 0.8102], ["N", 0.5481, 0.7208, 0.6504], ["La", 0.3992, 0.1502, 0.6306], ["N", 0.541, 0.4156, 0.6509], ["La", 0.1477, 0.4711, 0.9393], ["O", 0.1738, 0.6639, 0.7114], ["O", 0.4922, 0.018, 0.5928], ["La", 0.5885, 0.2354, 0.8044], ["O", 0.6594, 0.8418, 0.9656], ["La", 0.6873, 0.2073, 0.9316], ["N", 0.1427, 0.1679, 0.7958], ["La", 0.7198, 0.6845, 0.8064], ["La", 0.8591, 0.9879, 0.9365], ["O", 0.1931, 0.3195, 0.9133], ["N", 0.2195, 0.5201, 0.6563], ["O", 0.1051, 0.9921, 0.7297], ["O", 0.5143, 0.0126, 0.9647], ["La", 0.444, 0.8502, 0.8084], ["La", 0.3391, 0.9979, 0.8808], ["Y", 0.1927, 0.6813, 0.6224], ["La", 0.6974, 0.6601, 0.6711], ["O", 0.0037, 0.0312, 0.5925], ["O", 0.6689, 0.3493, 0.9661], ["La", 0.9752, 0.8482, 0.6205], ["La", 0.0302, 0.5679, 0.8078], ["O", 0.8308, 0.6182, 0.9057], ["O", 0.3449, 0.3089, 0.7285], ["N", 0.4684, 0.465, 0.9628], ["Y", 0.6621, 0.5234, 0.939], ["O", 0.0399, 0.3568, 0.8419], ["O", 0.821, 0.1568, 0.5937], ["N", 0.1135, 0.961, 0.8999], ["La", 0.6729, 0.8464, 0.7446], ["O", 0.8775, 0.8986, 0.6595], ["N", 0.5272, 0.7182, 0.781], ["O", 0.8359, 0.4934, 0.7209], ["N", 0.1594, 0.7389, 0.7716], ["O", 0.3805, 0.1389, 0.8434], ["O", 0.0286, 0.2694, 0.7101], ["La", 0.0514, 0.7573, 0.9323], ["O", 0.0072, 0.5004, 0.595], ["La", 0.3031, 0.234, 0.9423], ["O", 0.8384, 0.3442, 0.7924], ["La", 0.6029, 0.4608, 0.738], ["O", 0.1617, 0.8371, 0.5946], ["N", 0.969, 0.744, 0.8267], ["La", 0.1753, 0.9825, 0.81], ["O", 0.5214, 0.3164, 0.9124], ["O", 0.6749, 0.8141, 0.5919], ["O", 0.9779, 0.6471, 0.6471], ["La", 0.7945, 0.4366, 0.6248], ["La", 0.6684, 0.9559, 0.8715], ["O", 0.657, 0.6814, 0.8528], ["La", 0.4439, 0.5422, 0.6143], ["N", 0.5971, 0.2465, 0.7536], ["La", 0.2821, 0.634, 0.7502], ["O", 0.0356, 0.0101, 0.9666], ["O", 0.2635, 0.6165, 0.82], ["O", 0.1296, 0.4087, 0.7692], ["N", 0.2028, 0.1708, 0.6553], ["O", 0.1942, 0.8502, 0.9678], ["La", 0.3973, 0.7574, 0.6814], ["O", 0.6576, 0.0599, 0.8242], ["La", 0.0272, 0.2435, 0.623], ["La", 0.5319, 0.4296, 0.865], ["O", 0.5637, 0.64, 0.7105], ["O", 0.8726, 0.2959, 0.6495], ["O", 0.4809, 0.8889, 0.7292]]}, "structure_after_r2scan": {"lattice_angstrom": [[9.228, 5.328, 0.0], [-9.228, 5.328, 0.0], [0.0, 0.0, 49.029]], "sites_fractional": [["Si", 0.0012, 0.4996, 0.5599], ["Si", 0.1659, 0.8348, 0.5608], ["Si", 0.9989, 0.0047, 0.559], ["Si", 0.1634, 0.3325, 0.5587], ["Si", 0.3401, 0.6729, 0.5621], ["Si", 0.329, 0.1704, 0.5592], ["Si", 0.4997, 0.4996, 0.5502], ["Si", 0.671, 0.8345, 0.559], ["Si", 0.4981, 0.0037, 0.5605], ["Si", 0.661, 0.3292, 0.5583], ["Si", 0.828, 0.6573, 0.5595], ["Si", 0.8295, 0.166, 0.5599], ["C", 0.1689, 0.6686, 0.5477], ["C", 0.3307, 0.0021, 0.5472], ["C", 0.1648, 0.1682, 0.5455], ["C", 0.3326, 0.5017, 0.5466], ["C", 0.5029, 0.837, 0.5472], ["C", 0.4974, 0.3321, 0.5448], ["C", 0.6674, 0.6662, 0.5454], ["C", 0.833, 0.0016, 0.5458], ["C", 0.6641, 0.1657, 0.5461], ["C", 0.8322, 0.496, 0.5463], ["C", 0.9963, 0.8318, 0.5478], ["C", 0.9982, 0.3331, 0.5464], ["Si", 0.1676, 0.6677, 0.5087], ["Si", 0.3323, 0.9998, 0.5084], ["Si", 0.1656, 0.1662, 0.5076], ["Si", 0.3325, 0.5004, 0.507], ["Si", 0.5004, 0.8348, 0.5085], ["Si", 0.4994, 0.3321, 0.5064], ["Si", 0.6677, 0.6674, 0.5066], ["Si", 0.8331, 0.001, 0.5078], ["Si", 0.6666, 0.1661, 0.5079], ["Si", 0.8339, 0.4991, 0.5079], ["Si", 0.9996, 0.8327, 0.5085], ["Si", 0.9989, 0.3326, 0.508], ["C", 0.1667, 0.5, 0.4949], ["C", 0.3333, 0.8333, 0.4949], ["C", 0.1667, 1.0, 0.4949], ["C", 0.3333, 0.3333, 0.4949], ["C", 0.5, 0.6667, 0.4949], ["C", 0.5, 0.1667, 0.4949], ["C", 0.6667, 0.5, 0.4949], ["C", 0.8333, 0.8333, 0.4949], ["C", 0.6667, 1.0, 0.4949], ["C", 0.8333, 0.3333, 0.4949], ["C", 0.0, 0.6667, 0.4949], ["C", 0.0, 0.1667, 0.4949], ["Si", 0.1667, 0.5, 0.4562], ["Si", 0.3333, 0.8333, 0.4562], ["Si", 0.1667, 1.0, 0.4562], ["Si", 0.3333, 0.3333, 0.4562], ["Si", 0.5, 0.6667, 0.4562], ["Si", 0.5, 0.1667, 0.4562], ["Si", 0.6667, 0.5, 0.4562], ["Si", 0.8333, 0.8333, 0.4562], ["Si", 0.6667, 1.0, 0.4562], ["Si", 0.8333, 0.3333, 0.4562], ["Si", 0.0, 0.6667, 0.4562], ["Si", 0.0, 0.1667, 0.4562], ["C", 0.1667, 0.6667, 0.4434], ["C", 0.3333, 0.0, 0.4434], ["C", 0.1667, 0.1667, 0.4434], ["C", 0.3333, 0.5, 0.4434], ["C", 0.5, 0.8333, 0.4434], ["C", 0.5, 0.3333, 0.4434], ["C", 0.6667, 0.6667, 0.4434], ["C", 0.8333, 0.0, 0.4434], ["C", 0.6667, 0.1667, 0.4434], ["C", 0.8333, 0.5, 0.4434], ["C", 0.0, 0.8333, 0.4434], ["C", 0.0, 0.3333, 0.4434], ["Si", 0.1667, 0.6667, 0.4049], ["Si", 0.3333, 0.0, 0.4049], ["Si", 0.1667, 0.1667, 0.4049], ["Si", 0.3333, 0.5, 0.4049], ["Si", 0.5, 0.8333, 0.4049], ["Si", 0.5, 0.3333, 0.4049], ["Si", 0.6667, 0.6667, 0.4049], ["Si", 0.8333, 0.0, 0.4049], ["Si", 0.6667, 0.1667, 0.4049], ["Si", 0.8333, 0.5, 0.4049], ["Si", 0.0, 0.8333, 0.4049], ["Si", 0.0, 0.3333, 0.4049], ["C", 1.0, 0.5, 0.3921], ["C", 0.1667, 0.8333, 0.3921], ["C", 0.0, 0.0, 0.3921], ["C", 0.1667, 0.3333, 0.3921], ["C", 0.3333, 0.6667, 0.3921], ["C", 0.3333, 0.1667, 0.3921], ["C", 0.5, 0.5, 0.3921], ["C", 0.6667, 0.8333, 0.3921], ["C", 0.5, 1.0, 0.3921], ["C", 0.6667, 0.3333, 0.3921], ["C", 0.8333, 0.6667, 0.3921], ["C", 0.8333, 0.1667, 0.3921], ["Si", 1.0, 0.5, 0.3535], ["Si", 0.1667, 0.8333, 0.3535], ["Si", 0.0, 0.0, 0.3535], ["Si", 0.1667, 0.3333, 0.3535], ["Si", 0.3333, 0.6667, 0.3535], ["Si", 0.3333, 0.1667, 0.3535], ["Si", 0.5, 0.5, 0.3535], ["Si", 0.6667, 0.8333, 0.3535], ["Si", 0.5, 1.0, 0.3535], ["Si", 0.6667, 0.3333, 0.3535], ["Si", 0.8333, 0.6667, 0.3535], ["Si", 0.8333, 0.1667, 0.3535], ["C", 0.1667, 0.6667, 0.3407], ["C", 0.3333, 0.0, 0.3407], ["C", 0.1667, 0.1667, 0.3407], ["C", 0.3333, 0.5, 0.3407], ["C", 0.5, 0.8333, 0.3407], ["C", 0.5, 0.3333, 0.3407], ["C", 0.6667, 0.6667, 0.3407], ["C", 0.8333, 0.0, 0.3407], ["C", 0.6667, 0.1667, 0.3407], ["C", 0.8333, 0.5, 0.3407], ["C", 0.0, 0.8333, 0.3407], ["C", 0.0, 0.3333, 0.3407], ["H", 0.1667, 0.6667, 0.3188], ["H", 0.3333, 0.0, 0.3188], ["H", 0.1667, 0.1667, 0.3188], ["H", 0.3333, 0.5, 0.3188], ["H", 0.5, 0.8333, 0.3188], ["H", 0.5, 0.3333, 0.3188], ["H", 0.6667, 0.6667, 0.3188], ["H", 0.8333, 0.0, 0.3188], ["H", 0.6667, 0.1667, 0.3188], ["H", 0.8333, 0.5, 0.3188], ["H", 0.0, 0.8333, 0.3188], ["H", 0.0, 0.3333, 0.3188], ["Si", 0.9955, 0.5052, 0.9999], ["Si", 0.1712, 0.8341, 0.0003], ["Si", 0.004, 0.9975, 0.9987], ["Si", 0.1633, 0.3348, 0.0003], ["Si", 0.3272, 0.6621, 0.9998], ["Si", 0.335, 0.1675, 0.0086], ["Si", 0.4881, 0.4931, 0.9973], ["Si", 0.6608, 0.8309, 0.9988], ["Si", 0.5033, 0.0021, 0.9986], ["Si", 0.6679, 0.3364, 1.0], ["Si", 0.8295, 0.6688, 0.9999], ["Si", 0.8331, 0.1678, 0.9981], ["C", 0.1651, 0.6666, 0.0133], ["C", 0.3367, 0.0013, 0.0132], ["C", 0.166, 0.1669, 0.0128], ["C", 0.3295, 0.4984, 0.0131], ["C", 0.4961, 0.8328, 0.0121], ["C", 0.5011, 0.3349, 0.0133], ["C", 0.6599, 0.6639, 0.0117], ["C", 0.8345, 0.9995, 0.0109], ["C", 0.6675, 0.1682, 0.012], ["C", 0.83, 0.5026, 0.0132], ["C", 0.0013, 0.8328, 0.0125], ["C", 0.9967, 0.335, 0.0121], ["Si", 0.1659, 0.666, 0.0513], ["Si", 0.3344, 0.9995, 0.0523], ["Si", 0.1658, 0.1666, 0.0522], ["Si", 0.333, 0.5005, 0.0511], ["Si", 0.4995, 0.8331, 0.0507], ["Si", 0.5012, 0.3346, 0.0522], ["Si", 0.6646, 0.6659, 0.0505], ["Si", 0.8332, 0.9993, 0.0503], ["Si", 0.6674, 0.1668, 0.0508], ["Si", 0.833, 0.5004, 0.0513], ["Si", 0.9994, 0.8324, 0.051], ["Si", 0.9991, 0.3341, 0.0508], ["C", 0.1667, 0.5, 0.0641], ["C", 0.3333, 0.8333, 0.0641], ["C", 0.1667, 1.0, 0.0641], ["C", 0.3333, 0.3333, 0.0641], ["C", 0.5, 0.6667, 0.0641], ["C", 0.5, 0.1667, 0.0641], ["C", 0.6667, 0.5, 0.0641], ["C", 0.8333, 0.8333, 0.0641], ["C", 0.6667, 1.0, 0.0641], ["C", 0.8333, 0.3333, 0.0641], ["C", 0.0, 0.6667, 0.0641], ["C", 0.0, 0.1667, 0.0641], ["Si", 0.1667, 0.5, 0.1027], ["Si", 0.3333, 0.8333, 0.1027], ["Si", 0.1667, 1.0, 0.1027], ["Si", 0.3333, 0.3333, 0.1027], ["Si", 0.5, 0.6667, 0.1027], ["Si", 0.5, 0.1667, 0.1027], ["Si", 0.6667, 0.5, 0.1027], ["Si", 0.8333, 0.8333, 0.1027], ["Si", 0.6667, 1.0, 0.1027], ["Si", 0.8333, 0.3333, 0.1027], ["Si", 0.0, 0.6667, 0.1027], ["Si", 0.0, 0.1667, 0.1027], ["C", 0.1667, 0.6667, 0.1156], ["C", 0.3333, 0.0, 0.1156], ["C", 0.1667, 0.1667, 0.1156], ["C", 0.3333, 0.5, 0.1156], ["C", 0.5, 0.8333, 0.1156], ["C", 0.5, 0.3333, 0.1156], ["C", 0.6667, 0.6667, 0.1156], ["C", 0.8333, 0.0, 0.1156], ["C", 0.6667, 0.1667, 0.1156], ["C", 0.8333, 0.5, 0.1156], ["C", 0.0, 0.8333, 0.1156], ["C", 0.0, 0.3333, 0.1156], ["Si", 0.1667, 0.6667, 0.1541], ["Si", 0.3333, 0.0, 0.1541], ["Si", 0.1667, 0.1667, 0.1541], ["Si", 0.3333, 0.5, 0.1541], ["Si", 0.5, 0.8333, 0.1541], ["Si", 0.5, 0.3333, 0.1541], ["Si", 0.6667, 0.6667, 0.1541], ["Si", 0.8333, 0.0, 0.1541], ["Si", 0.6667, 0.1667, 0.1541], ["Si", 0.8333, 0.5, 0.1541], ["Si", 0.0, 0.8333, 0.1541], ["Si", 0.0, 0.3333, 0.1541], ["C", 1.0, 0.5, 0.1668], ["C", 0.1667, 0.8333, 0.1668], ["C", 0.0, 0.0, 0.1668], ["C", 0.1667, 0.3333, 0.1668], ["C", 0.3333, 0.6667, 0.1668], ["C", 0.3333, 0.1667, 0.1668], ["C", 0.5, 0.5, 0.1668], ["C", 0.6667, 0.8333, 0.1668], ["C", 0.5, 1.0, 0.1668], ["C", 0.6667, 0.3333, 0.1668], ["C", 0.8333, 0.6667, 0.1668], ["C", 0.8333, 0.1667, 0.1668], ["Si", 1.0, 0.5, 0.2054], ["Si", 0.1667, 0.8333, 0.2054], ["Si", 0.0, 0.0, 0.2054], ["Si", 0.1667, 0.3333, 0.2054], ["Si", 0.3333, 0.6667, 0.2054], ["Si", 0.3333, 0.1667, 0.2054], ["Si", 0.5, 0.5, 0.2054], ["Si", 0.6667, 0.8333, 0.2054], ["Si", 0.5, 1.0, 0.2054], ["Si", 0.6667, 0.3333, 0.2054], ["Si", 0.8333, 0.6667, 0.2054], ["Si", 0.8333, 0.1667, 0.2054], ["C", 0.1667, 0.6667, 0.2183], ["C", 0.3333, 0.0, 0.2183], ["C", 0.1667, 0.1667, 0.2183], ["C", 0.3333, 0.5, 0.2183], ["C", 0.5, 0.8333, 0.2183], ["C", 0.5, 0.3333, 0.2183], ["C", 0.6667, 0.6667, 0.2183], ["C", 0.8333, 0.0, 0.2183], ["C", 0.6667, 0.1667, 0.2183], ["C", 0.8333, 0.5, 0.2183], ["C", 0.0, 0.8333, 0.2183], ["C", 0.0, 0.3333, 0.2183], ["H", 0.1667, 0.6667, 0.2401], ["H", 0.3333, 0.0, 0.2401], ["H", 0.1667, 0.1667, 0.2401], ["H", 0.3333, 0.5, 0.2401], ["H", 0.5, 0.8333, 0.2401], ["H", 0.5, 0.3333, 0.2401], ["H", 0.6667, 0.6667, 0.2401], ["H", 0.8333, 0.0, 0.2401], ["H", 0.6667, 0.1667, 0.2401], ["H", 0.8333, 0.5, 0.2401], ["H", 0.0, 0.8333, 0.2401], ["H", 0.0, 0.3333, 0.2401], ["La", 0.9959, 0.4012, 0.6837], ["O", 0.8098, 0.6337, 0.5926], ["O", 0.8522, 0.9533, 0.8522], ["La", 0.8277, 0.237, 0.7464], ["O", 0.8272, 0.1403, 0.9045], ["La", 0.3114, 0.3293, 0.6826], ["O", 0.1519, 0.3186, 0.9673], ["O", 0.9885, 0.5199, 0.967], ["O", 0.8273, 0.6782, 0.9665], ["O", 0.3317, 0.1962, 0.5918], ["O", 0.2478, 0.6815, 0.9103], ["O", 0.3565, 0.8529, 0.6484], ["La", 0.8463, 0.7385, 0.8703], ["O", 0.4112, 0.7964, 0.8588], ["La", 0.368, 0.9859, 0.7387], ["O", 0.8444, 0.0233, 0.7556], ["O", 0.3611, 0.9554, 0.785], ["Y", 0.1032, 0.1315, 0.7496], ["O", 0.6276, 0.8118, 0.9092], ["O", 0.4926, 0.9959, 0.9071], ["O", 0.7488, 0.6165, 0.7581], ["La", 0.5791, 0.8922, 0.6219], ["O", 0.6317, 0.318, 0.5907], ["O", 0.314, 0.6474, 0.9666], ["O", 0.5208, 0.3638, 0.8107], ["O", 0.8287, 0.1659, 0.9644], ["La", 0.9841, 0.6642, 0.7399], ["La", 0.0621, 0.1584, 0.8744], ["La", 0.2573, 0.3361, 0.81], ["N", 0.3586, 0.6741, 0.5965], ["La", 0.019, 0.9942, 0.6879], ["Y", 0.4564, 0.8113, 0.9372], ["La", 0.3289, 0.5598, 0.8718], ["N", 0.2962, 0.325, 0.8574], ["O", 0.1702, 0.3433, 0.5918], ["La", 0.8724, 0.0749, 0.8076], ["N", 0.5236, 0.6814, 0.6501], ["La", 0.3861, 0.1209, 0.6293], ["N", 0.5136, 0.3746, 0.6527], ["La", 0.1167, 0.4676, 0.9374], ["O", 0.15, 0.6006, 0.7136], ["O", 0.4923, 0.0091, 0.5937], ["La", 0.5638, 0.1682, 0.801], ["O", 0.6489, 0.8325, 0.9655], ["La", 0.6601, 0.1931, 0.9321], ["N", 0.1115, 0.0824, 0.7945], ["La", 0.6774, 0.6057, 0.8062], ["La", 0.8402, 0.9815, 0.9366], ["O", 0.1938, 0.3419, 0.9101], ["N", 0.1991, 0.4637, 0.6545], ["O", 0.0908, 0.9173, 0.7304], ["O", 0.509, 0.0065, 0.965], ["La", 0.4121, 0.7854, 0.8098], ["La", 0.2847, 0.9079, 0.8809], ["Y", 0.1802, 0.6706, 0.6215], ["La", 0.6712, 0.6166, 0.6695], ["O", 0.0042, 0.0206, 0.5921], ["O", 0.666, 0.3465, 0.9667], ["La", 0.9539, 0.826, 0.6192], ["La", 0.0046, 0.4931, 0.8137], ["O", 0.8354, 0.6026, 0.9093], ["O", 0.3292, 0.2257, 0.7274], ["N", 0.4602, 0.4531, 0.9637], ["Y", 0.654, 0.5132, 0.9394], ["O", 0.0175, 0.2636, 0.8341], ["O", 0.8259, 0.1647, 0.5931], ["N", 0.076, 0.9431, 0.8986], ["La", 0.6471, 0.7808, 0.7438], ["O", 0.8478, 0.8689, 0.657], ["N", 0.5135, 0.6749, 0.7825], ["O", 0.8236, 0.4295, 0.7202], ["N", 0.1233, 0.6484, 0.7759], ["O", 0.3606, 0.0557, 0.8439], ["O", 0.0411, 0.2154, 0.7056], ["La", 0.0305, 0.772, 0.9362], ["O", 0.0031, 0.501, 0.5934], ["La", 0.2903, 0.2458, 0.94], ["O", 0.8213, 0.2798, 0.7923], ["La", 0.5878, 0.392, 0.7342], ["O", 0.1618, 0.8346, 0.5947], ["N", 0.9307, 0.6781, 0.8295], ["La", 0.1472, 0.9052, 0.8098], ["O", 0.5155, 0.3107, 0.9143], ["O", 0.6893, 0.8231, 0.5915], ["O", 0.9672, 0.6268, 0.645], ["La", 0.7971, 0.4089, 0.6228], ["La", 0.6515, 0.9628, 0.8716], ["O", 0.5963, 0.5865, 0.855], ["La", 0.3938, 0.492, 0.6177], ["N", 0.5848, 0.1821, 0.7515], ["La", 0.2618, 0.5709, 0.7515], ["O", 0.0279, 0.0021, 0.9654], ["O", 0.2435, 0.5506, 0.8279], ["O", 0.1211, 0.336, 0.7667], ["N", 0.1807, 0.1134, 0.6546], ["O", 0.2017, 0.8517, 0.968], ["La", 0.3714, 0.7048, 0.6815], ["O", 0.6294, 0.0019, 0.8219], ["La", 0.0095, 0.2028, 0.6243], ["La", 0.4975, 0.3292, 0.8624], ["O", 0.5299, 0.5722, 0.7095], ["O", 0.8495, 0.2545, 0.6495], ["O", 0.4566, 0.8216, 0.7276]]}, "definitions": "The barrier for holes is the channel's valence edge less the insulator's, and that for electrons is the insulator's conduction edge less the channel's. By our own rule, the glass's valence edge passes over one filled level for every 20 anions, which in oxides usually puts it 0.2 to 0.7 eV under the highest, and with nitrogen can put it further. Its conduction edge passes over up to as many empty levels that are spread over fewer than ten atoms.", "run_times": ["r²SCAN and HSE06 on the channel's crystal (8 atoms): 8 s on 16 vCPUs (Intel Xeon).", "melt, quench and vibrations of the glass with PET-MAD, 6 runs (92 atoms): 2,166 to 2,359 s each on 4 vCPUs (AMD EPYC).", "r²SCAN relaxation of the glass in the DFT code, 6 runs (92 atoms): 174 to 456 s each on 16 vCPUs (AMD EPYC).", "levels of the glass in the DFT code, once with HSE06 and twice with dielectric-dependent PBE0, 6 runs (92 atoms): 299 to 499 s each on 16 vCPUs (AMD EPYC, Intel Xeon).", "melt and quench of the insulator on the channel with PET-MAD, 10 runs (271 atoms): 643 to 1,939 s each on 16 vCPUs (AMD EPYC, Intel Xeon).", "r²SCAN relaxation of the stack in the DFT code, 10 runs (367 atoms): 339 to 830 s each on 16 vCPUs (AMD EPYC, Intel Xeon)."]}